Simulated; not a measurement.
{"formula": "MgMnHfS4", "space_group": "Imma", "property": "magnetocrystalline anisotropy and orbital moments", "method": {"name": "r²SCAN with spin–orbit coupling, in the projected form, by second variation, without the spins' canting", "program": "dft", "known_error": "On insulators with first-row d³ or high-spin d⁵ ions in our tests, it missed the measured anisotropy by up to 0.35 meV per magnetic atom. On eight of those in the DFT code, second variation missed by up to 0.13 meV, which was half of that crystal's measured value, and gave the wrong sign for one with a tiny anisotropy. r²SCAN has no unique form for spins that can tilt. On 60 random magnets with small cells, in the DFT code but with older PAW data and coarser k-meshes, the spin–orbit part in its multicollinear form, which we trust less, differed from the projected form's by a median of 21%, and had the other sign for 6."}, "notes": ["With so heavy an element, second variation can be a third off a self-consistent result.", "The anisotropy is for 0 K, and includes the dipolar energy. We haven't tested the orbital moments against measurements.", "The remaining notes are on the crystal's structure and ground state.", "r²SCAN can choose the wrong magnetic order, or give one to a crystal that really has none."], "caution": "Some of these results are doubtful; see the notes after them.", "structure": {"cell": {"a": 7.431, "b": 7.496, "c": 10.738}, "sites": [["Mg", "4e", 0, 0.25, 0.6403], ["Mn", "4c", 0.25, 0.25, 0.25], ["Hf", "4a", 0, 0, 0], ["S", "8h", 0, 0.0189, 0.2354], ["S", "8i", 0.2361, 0.25, 0.0016]], "relaxed_in": "r²SCAN", "starting_structure": "a calculated one from the Alexandria database"}, "values": {"anisotropy_constant_MJ_per_m3": 0.017, "anisotropy_energy_meV_per_magnetic_atom": 0.015, "easy_axis": "c", "hard_axis": "a", "direction_is_clear_of_the_known_error": false, "orbital_moments_μB": {"spins along c": {"Mn": 0.005}, "spins along b": {"Mn": 0.004}}}, "ground_state": {"method": "r²SCAN", "program": "dft", "energy_above_hull_meV_per_atom": 44, "magnetic_order": "antiferromagnetic"}, "notes_on_the_results": {"notes": ["In the calculated order, spins are opposed in all of the Mn–Mn pairs at 3.72 Å. The real crystal's pattern can be another.", "Spin–orbit coupling is added to the collinear state by second variation. In r²SCAN the spin moments within atomic spheres are Mn ±4.33 μB. Without spin–orbit coupling, and on a rough k-mesh, the gap is about 0.5 eV.", "The easiest direction comes out as c. Spins along b cost 0.0155 meV per magnetic atom more, and along a, the hardest, 0.0573. The barrier between the first two is K = 0.0166 MJ/m³, to within about 0.0001 from the k-points and their smearing. K is less than semilocal functionals usually miss by in an insulator, so which direction is easier isn't settled.", "In meV per magnetic atom, the energy along b less that along c is made of +0.0115 from spin–orbit coupling in second variation and +0.0039 from the dipolar fields between the atoms (without a sample's shape). Half the change in each element's spin–orbit energy is Mg −0.0001, Mn +0.0161, Hf +0.0034, S −0.0085. That splits what two elements cause together equally between them, and would add up to the first part if second order were exact.", "Orbital moments are means over a site's atoms, projected on orthogonalised (Löwdin) atomic orbitals, in second variation, and positive where parallel to the atom's spin.", "The dipolar part is summed over the spin density of the run without spin–orbit coupling. It leaves out each atom's field on itself, taking an atom to be all the points that lie nearest to it. With touching spheres as the atoms, it would be +0.0058 meV per magnetic atom, in place of +0.0039.", "In its projected form, r²SCAN sees the spin density only along the direction that is being tested, so a tilt of the spins away from that direction has no exchange field. Symmetry lets the spins cant when they lie along some of these directions. The projected form leaves out the energy of that canting, which can exceed the whole anisotropy, and reverse its sign. Second variation in the multicollinear form, which includes canting but can also give an ion a false anisotropy, above all one of spin ½, would make the whole energy along b less that along c +0.0099 meV per magnetic atom, in place of +0.0155.", "The finest k-mesh has 192 points, with a smearing of 0.05 eV. The directions are compared by their free energies at that smearing. The PAW data and the cutoff, of 528 eV, are the defaults of the DFT code.", "The remaining notes are on the crystal's structure and ground state.", "Without a U, the gap in r²SCAN of a compound with moments on an open d shell can be several times too narrow."]}, "run_times": {"this_property": ["r²SCAN single point (28 atoms, 24 k-points, spin-polarised): 20 s on 8 vCPUs (Intel Xeon).", "NumPy and SciPy, dipolar sum over the spin density: 19 s on 8 vCPUs (Intel Xeon).", "r²SCAN single point with force-theorem magnetic anisotropy, continued from the converged state, 3 runs (28 atoms, 24 k-points, spin-polarised): from 75 s to 4.2 min (192-point k-mesh for the non-self-consistent bands) on 8 vCPUs (Intel Xeon), summing to 8.3 min.", "Together these used 72 vCPU-minutes."]}}